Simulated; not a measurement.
{"formula": "RbPb2PuO6", "space_group": "R3", "property": "magnetic ground state among collinear orders", "method": {"name": "r²SCAN+U (U = 1 eV on Pu)", "program": "dft", "known_error": "Our tests don't give its error for the magnetic order of a compound of Np or Pu, and it can choose the wrong order, or give one to a crystal that really has none."}, "notes": ["The moments are spins alone, and a site's is that within a sphere whose radius is about 0.4 of its atom's shortest bond.", "A label such as O1 counts that element's sites, in the structure's order.", "The values with spin–orbit coupling rest on a further run, with no atom moved and the spins started along c. All the others leave it out. A small change in an actinide's spin doesn't show that the coupling matters little.", "The moments on plutonium are the spins alone, without the orbital moment, which opposes the spin and is usually as large or larger. The real moments on plutonium, and their order, may be quite different, or they may vanish.", "With spin–orbit coupling a gap in r²SCAN+U is usually too narrow, so it needn't be nearer the real one than the gap without."], "caution": "Some of these results are doubtful; see the notes after them.", "structure": {"cell": {"a": 6.202, "c": 16.55}, "sites": [["Rb", "3a", 0, 0, 0], ["Pb", "3a", 0, 0, 0.2132], ["Pb", "3a", 0, 0, 0.7386], ["Pu", "3a", 0, 0, 0.5287], ["O", "9b", 0.0074, 0.2803, 0.4636], ["O", "9b", 0.098, 0.7037, 0.2701]], "relaxed_in": "r²SCAN+U (U = 1 eV on Pu)", "starting_structure": "a calculated one from the Alexandria database"}, "values": {"magnetic_order": "antiferromagnetic", "kind_of_order_is_decided_in_this_method": true, "net_moment_μB_per_formula_unit": 0.0, "site_moments_μB": {"Pu": [1.33, -1.33], "O1": [0.09, -0.09], "O2": [0.09, -0.09]}, "with_spin_orbit": {"sizes_of_spin_moments_μB": {"Pu": 1.2}}, "without_it_on_the_same_k_points": {"sizes_of_spin_moments_μB": {"Pu": 1.33}}, "list_of_orders": [{"order": "the ground state's order (spins opposed in 2/3 of the Pu–Pu pairs at 6.20 Å and 1/3 at 6.58 Å)", "energy_meV_per_magnetic_atom": -1.4}, {"order": "spins opposed in 2/3 of the Pu–Pu pairs at 6.20 Å and 2/3 at 6.58 Å", "energy_meV_per_magnetic_atom": -1.3}, {"order": "parallel spins", "energy_meV_per_magnetic_atom": 0}, {"order": "spins opposed in none of the Pu–Pu pairs at 6.20 Å and all at 6.58 Å", "energy_meV_per_magnetic_atom": 0.2}]}, "ground_state": {"method": "r²SCAN+U", "program": "dft", "energy_above_hull_meV_per_atom": 170}, "notes_on_the_results": {"notes": ["By their coarse meshes of k-points, the list's energies can be several meV off.", "Spins are opposed in 2/3 of the Pu–Pu pairs at 6.20 Å and in 1/3 at 6.58 Å. The spins form alternating (101) layers, 5.1 Å apart. With its spins parallel, the net moment is 1.00 μB per formula unit, which counts the spin outside the spheres too.", "This is the lowest state found from five collinear starts. The list's distances and energies, per Pu, are from rougher runs with fewer k-points, on the structure relaxed from parallel spins. With the full k-points, and relaxed only where that promised a gain, this state lies 1.4 meV per Pu below parallel spins. Relaxing this order promised next to no gain, so its structure is the one to which the parallel start relaxed. The list leaves out the state without moments, which lies at +946.", "The electrons with a U may settle in several states, and this is the lowest that a search found in this cell."]}}